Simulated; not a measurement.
{"formula": "Ca5(PO4)3F", "space_group": "P6_3/m", "property": "the elastic constants, and the bulk, shear and Young's moduli", "method": {"name": "small strains, starting from the crystal as relaxed in revPBE+D3", "program": "our DFT code", "run_in": "revPBE+D3", "as_run": ["Our DFT code strained the relaxed crystal, in revPBE+D3."], "in_general": "The cell is strained slightly along each independent direction, its atoms are relaxed, and the elastic constants are read from the stresses, in the ground state's own method and magnetic order. The moduli are Hill's means for a dense polycrystal at 0 K. They say how a perfect crystal gives at first, and nothing of when it yields or breaks. Our DFT code, VASP or ABINIT gives the forces and stresses, and our own scripts fit the constants to them. Outside our DFT code they also relax the atoms, and they correct VASP's stress for its cutoff."}, "notes": ["Our DFT code strained the relaxed crystal, in revPBE+D3."], "caution": "Some of these results are doubtful; see the notes after them.", "values": {"bulk_modulus_in_GPa": null, "shear_modulus_in_GPa": null, "Young's_modulus_in_GPa": null}, "structure": {"cell": {"a": 9.411, "c": 6.872}, "sites": [["Ca", "4f", "1/3", "2/3", 0.0007], ["Ca", "6h", 0.0043, 0.2473, 0.25], ["P", "6h", 0.399, 0.3694, 0.25], ["O", "6h", 0.1587, 0.6726, 0.25], ["O", "6h", 0.5321, 0.1225, 0.25], ["O", "12i", 0.0853, 0.3415, 0.5682], ["F", "2a", 0, 0, 0.25]], "relaxed_in": "revPBE+D3", "starting_structure": "a measured one from the Crystallography Open Database"}, "notes_on_the_results": {"notes": ["Stiffness: a strain of about 1% moves atoms by up to 0.18 Å, too far for the stresses to be taken as linear in it, so there are no reliable elastic constants. The crystal is very soft along that motion, or unstable. Atoms of the site O3 move furthest, one of them roughly along [21−1], under the strain ε₁ = −1%, ε₄ = −1.5% (x along a and y in the plane of a and b).", "A linear fit to the stresses all the same gives, in GPa, C₁₁ = 138, C₁₂ = 43.0, C₁₃ = 61.7, C₃₃ = 179, C₄₄ = 28.2 (atoms relaxed under strains of about 1%, x along a and y in the plane of a and b). Hill's mean of those gives a bulk modulus of 86.1 GPa and a shear modulus of 38.6 GPa. These numbers may be far off, and don't count as results."]}, "run_times": {"this_calculation": ["Our DFT code, revPBE+D3 relaxation in a fixed cell for the elastic constants, 4 runs (42 atoms, 45 k-points): from 12 s (5 steps) to 50 s (7 steps) on 16 vCPUs (AMD EPYC), summing to 1.9 min."]}}